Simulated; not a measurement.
{"formula": "Ti2O3", "space_group": "R-3c", "property": "the elastic constants, and the bulk, shear and Young's moduli", "method": {"name": "small strains, starting from the crystal as relaxed in optB88-vdW", "program": "VASP 6.6.1", "run_in": "optB88-vdW", "as_run": ["VASP strained the relaxed crystal, in optB88-vdW."], "in_general": "The cell is strained slightly along each independent direction, its atoms are relaxed, and the elastic constants are read from the stresses, in the ground state's own method and magnetic order. The moduli are Hill's means for a dense polycrystal at 0 K. They say how a perfect crystal gives at first, and nothing of when it yields or breaks. Our DFT code, VASP or ABINIT gives the forces and stresses, and our own scripts fit the constants to them. Outside our DFT code they also relax the atoms, and they correct VASP's stress for its cutoff."}, "notes": ["VASP strained the relaxed crystal, in optB88-vdW."], "structure": {"cell": {"a": 5.095, "c": 13.915}, "sites": [["Ti", "12c", 0, 0, 0.1545], ["O", "18e", 0.3131, 0, 0.25]], "relaxed_in": "optB88-vdW", "starting_structure": "a measured one from the Crystallography Open Database"}, "values": {"bulk_modulus_in_GPa": 222, "shear_modulus_in_GPa": 89, "Young's_modulus_in_GPa": 235}, "notes_on_the_results": {"notes": ["Elastic constants in GPa (atoms relaxed under strains of about 2%, x along a and y in the plane of a and b): C₁₁ = 342, C₁₂ = 165, C₁₃ = 169, C₃₃ = 311, C₄₄ = 96.7, C₁₄ = −6.0.", "A polycrystal, by Hill's mean: bulk modulus 222 GPa, shear modulus 88.8 GPa, Young's modulus 235 GPa, Poisson's ratio 0.32."]}, "run_times": {"this_calculation": ["The learned potential PET-OMat, finite-difference Hessian to precondition DFT's relaxation, 4 runs (10 atoms): 12 to 13 s each on 4 vCPUs (Intel Xeon), summing to 49 s.", "VASP, optB88-vdW relaxation in a fixed cell for the elastic constants, 4 runs (10 atoms, 11×11×11 k-mesh): from 17 min (4 steps) to 26 min (5 steps) on 16 vCPUs, summing to 86 min.", "Together these used 23 vCPU-hours."]}}